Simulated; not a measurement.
{"formula": "La3Y2NpN6", "space_group": "C2/m", "property": "band gap", "method": {"name": "HSE06, without phonons or spin–orbit coupling", "program": "dft", "known_error": "In our tests HSE06 left no gap in two magnets that are measured to have one of about 1 eV or more."}, "notes": ["The calculation keeps the crystal's symmetry, so it could miss a gap that needs orbitals or charges to order, or atoms to pair.", "The remaining notes are on the crystal's structure and ground state.", "A partly filled 5f shell has several states in r²SCAN, and a calculation can end in one that is up to 0.1 eV per atom above the lowest, with another gap and another ranking of the magnetic orders. In our tests, r²SCAN's volumes for metals with moments on uranium, plutonium or americium ran from 6% too small to 15% too large.", "The ground state's moments on neptunium are the spins alone, without the orbital moments that spin–orbit coupling brings. The real moments on neptunium, and their order, may be quite different, and in many such metals they vanish.", "DFT can miss strong correlation in the 5f bands of neptunium, so the real states at the Fermi level may be quite different.", "r²SCAN can give a metal moments that are too large, or that the real one lacks, and can choose the wrong order."], "caution": "Some of these results are doubtful; see the notes after them.", "structure": {"cell": {"a": 6.204, "b": 10.741, "c": 6.287, "beta": 109.19}, "sites": [["La", "2a", 0, 0, 0], ["La", "4g", 0, 0.3317, 0], ["Y", "4h", 0, 0.1664, 0.5], ["Np", "2d", 0, 0.5, 0.5], ["N", "4i", 0.2513, 0, 0.7284], ["N", "8j", 0.2371, 0.3381, 0.7256]], "relaxed_in": "r²SCAN", "starting_structure": "a calculated one from the Alexandria database"}, "values": {"band_gap_eV": 0.0}, "ground_state": {"method": "r²SCAN", "program": "dft", "energy_above_hull_meV_per_atom": 14, "band_gap_eV": 0.0, "band_gap_with_spin_orbit_eV": 0.0, "magnetic_order": "antiferromagnetic"}, "notes_on_the_results": {"notes": ["HSE06's state is the lower of two that were found with the d or f orbitals filled differently, by 4 meV per atom."]}, "run_times": {"this_property": ["HSE06 single point with band energies, 2 runs (24 atoms, 48 k-points, bands at 11 k-points, spin-polarised): 17 to 19 min each on 32 vCPUs (Intel Xeon).", "PBEsol+U single point, 3 runs (24 atoms, 8 k-points, spin-polarised): 28 to 68 s each on 4 vCPUs (Intel Xeon), summing to 2.2 min.", "PBEsol+U search for the lowest filling of the orbitals (24 atoms, 8 k-points, spin-polarised, light settings): 95 s on 4 vCPUs (Intel Xeon).", "Together these used 19 vCPU-hours."]}}